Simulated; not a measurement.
{"formula": "CsVMo2O8", "space_group": "P-3m1", "property": "magnetocrystalline anisotropy and orbital moments", "method": {"name": "r²SCAN with spin–orbit coupling, in the projected form, by second variation", "program": "dft", "known_error": "Our tests hardly cover such a crystal, and so don't give its error. r²SCAN has no unique form for spins that can tilt. On 60 random magnets with small cells, in the DFT code but with older PAW data and coarser k-meshes, the spin–orbit part in its multicollinear form, which we trust less, differed from the projected form's by a median of 21%, and had the other sign for 6. In the projected form, second variation came within 10% of self-consistent runs for 56 of the 58 of those that had both."}, "notes": ["These values belong to the calculated collinear order, which may well not be the real one, and another order would have others.", "Spin–orbit coupling is added to the collinear state by second variation. In r²SCAN the spin moments within atomic spheres are V ±1.44 μB. This calculation leaves out the U, so its moments and gap differ from the ground state's. Without spin–orbit coupling, and on a rough k-mesh, the gap is about 0.4 eV.", "The anisotropy is for 0 K, and includes the dipolar energy. We haven't tested the orbital moments against measurements.", "The remaining notes are on the crystal's structure and ground state.", "In our tests on oxides, the gap in r²SCAN with a U missed measured ones by 0.5 eV on average, and was about as often too wide as too narrow.", "r²SCAN+U can choose the wrong magnetic order, or give one to a crystal that really has none."], "caution": "Some of these results are doubtful; see the notes after them.", "structure": {"cell": {"a": 5.716, "c": 8.041}, "sites": [["Cs", "1a", 0, 0, 0], ["V", "1b", 0, 0, 0.5], ["Mo", "2d", "1/3", "2/3", 0.2863], ["O", "2d", "1/3", "2/3", 0.072], ["O", "6i", 0.1625, 0.8375, 0.3554]], "relaxed_in": "r²SCAN+U (U = 1 eV on V and 2.7 eV on Mo)", "starting_structure": "a measured one from the Crystallography Open Database"}, "values": {"anisotropy_constant_MJ_per_m3": 0.056, "anisotropy_energy_meV_per_magnetic_atom": 0.08, "easy_axis": "[0.50 1 0.22]", "hard_axis": "a", "direction_is_clear_of_the_known_error": null, "orbital_moments_μB": {"spins along [0.50 1 0.22]": {"V": -0.051}, "spins along [−0.30 −0.59 1]": {"V": -0.049}}}, "ground_state": {"method": "r²SCAN+U", "program": "dft", "energy_above_hull_meV_per_atom": null, "magnetic_order": "antiferromagnetic"}, "notes_on_the_results": {"notes": ["In the calculated order, spins are opposed in 2/3 of the V–V pairs at 5.72 Å and in all at 8.04 Å. The real crystal's pattern can be another.", "These values may be far off, even in sign, since it is an insulator whose V has 2 of one spin's d orbitals, and none of the other's, over 80% full.", "The easiest direction comes out as [0.50 1 0.22]. Spins along [−0.30 −0.59 1] cost 0.080 meV per magnetic atom more, and along a, the hardest, 0.266. The barrier between the first two is K = 0.056 MJ/m³. In our tests on insulators semilocal functionals have missed by as much as this K, so which direction is easiest is in some doubt. The order has less symmetry than the crystal, and this is for the domain whose spins are reversed by the shortest step along [110] and kept by that along a.", "In meV per magnetic atom, the energy along [−0.30 −0.59 1] less that along [0.50 1 0.22] is made of +0.081 from spin–orbit coupling in second variation and −0.001 from the dipolar fields between the atoms (without a sample's shape). Half the change in each element's spin–orbit energy is Cs −0.001, V +0.046, Mo +0.036, O +0.001. That splits what two elements cause together equally between them, and would add up to the first part if second order were exact.", "Orbital moments are means over a site's atoms, projected on orthogonalised (Löwdin) atomic orbitals, in second variation, and positive where parallel to the atom's spin.", "The dipolar part is summed over the spin density of the run without spin–orbit coupling. It leaves out each atom's field on itself, taking an atom to be all the points that lie nearest to it. With touching spheres as the atoms, it would be +0.000 meV per magnetic atom, in place of −0.001.", "In its projected form, r²SCAN sees the spin density only along the direction that is being tested, so a tilt of the spins away from that direction has no exchange field.", "By the DFT code's own check, the state without spin–orbit coupling may be unstable. No lower one was sought, and it could have another anisotropy.", "The finest k-mesh has 360 points, with a smearing of 0.05 eV. The directions are compared by their free energies at that smearing. The PAW data and the cutoff, of 594 eV, are the defaults of the DFT code.", "The remaining notes are on the crystal's structure and ground state.", "The energy above the hull isn't given."]}, "run_times": {"this_property": ["r²SCAN single point, 2 runs (24 atoms, spin-polarised): 18 s (45 k-points) and 31 s (30 k-points) on 8 vCPUs (Intel Xeon).", "NumPy and SciPy, dipolar sum over the spin density: 10 s on 8 vCPUs (Intel Xeon).", "r²SCAN single point with force-theorem magnetic anisotropy, continued from the converged state (24 atoms, 45 k-points, 360-point k-mesh for the non-self-consistent bands, spin-polarised): 3.1 min on 8 vCPUs (Intel Xeon).", "Together these used 33 vCPU-minutes."]}}